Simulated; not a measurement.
{"formula": "Fe3Ni", "space_group": "I4/mmm", "property": "plasma frequency and Fermi velocity", "method": {"name": "r²SCAN", "program": "The DFT code and BoltzTraP2 26.3.1", "known_error": "In our tests on 28 metals, its plasma frequencies missed the measured ones by 13% in the median and were mostly too high, most of all in the magnets Fe and FeSn, at 1.7 and 2.6 times the measured."}, "notes": ["BoltzTraP2 interpolated the bands from 380 irreducible k-points. The sums over the Fermi surface are at 300 K, without spin–orbit coupling. The plasma frequency is Drude's, unscreened. All electrons are taken to have one mean free path λ, which isn't calculated. Correlations that make electrons heavier are left out.", "These are the figures of the magnetic order that is given, and can change much with that order.", "The remaining notes are on the crystal's structure and ground state.", "r²SCAN puts the magnetic metals Cr, Fe and Co too low in energy beside many of their compounds, so one that has been made can seem unstable, most of all where that element is among its competing phases.", "r²SCAN can give a metal moments that are too large, or that the real one lacks, and can choose the wrong order."], "structure": {"cell": {"a": 3.46, "c": 7.806}, "sites": [["Fe", "2a", 0, 0, 0], ["Fe", "4d", 0, 0.5, 0.25], ["Ni", "2b", 0, 0, 0.5]], "relaxed_in": "r²SCAN", "starting_structure": "a calculated one from the Alexandria database"}, "values": {"plasma_frequency_eV": 6.57, "rms_fermi_velocity_1e5_m_per_s": 6.16, "resistivity_times_mean_free_path_1e-16_ohm_m2": 8.83, "lowest_plasma_frequency_eV": 6.51, "highest_plasma_frequency_eV": 6.68, "resistivity_times_mean_free_path_along_best_axis_1e-16_ohm_m2": 8.58, "resistivity_times_mean_free_path_along_worst_axis_1e-16_ohm_m2": 8.96, "spin_polarisation_of_current_percent": 63}, "ground_state": {"method": "r²SCAN", "program": "dft", "energy_above_hull_meV_per_atom": 61, "magnetic_order": "ferromagnetic"}, "notes_on_the_results": {"notes": ["The plasma frequency is 6.51 eV in the ab plane and 6.68 along c, with a root mean square of 6.57.", "The resistivity times λ is 8.96 × 10⁻¹⁶ Ω m² in the ab plane and 8.58 along c, with a harmonic mean of 8.83.", "The mean plasma frequency is 5.94 eV for the majority spin and 2.81 eV for the minority spin, which add in squares. In these sums the two spins have 0.13 and 0.37 states per eV and atom, with root-mean-square velocities of 10.8 and 3.07 × 10⁵ m/s. With one relaxation time, the current's spin polarisation is 63%, in favour of the majority spin.", "The remaining notes are on the crystal's structure and ground state.", "Another structure of this formula, one built by analogy with a form of Fe₃Co, in space group P4/mmm, lies 37 meV per atom below the crystal."]}, "run_times": {"this_property": ["r²SCAN single point with band energies (4 atoms, 4,500 k-points, bands at 153 k-points, spin-polarised): 29 s on 4 vCPUs (Intel Xeon).", "r²SCAN single point with band energies, 2 runs (4 atoms, 4,500 k-points, spin-polarised): 15 s (bands at 320 k-points) and 17 s (bands at 380 k-points) on 16 vCPUs (Intel Xeon).", "BoltzTraP2, band interpolation and Boltzmann transport, 2 runs (4 atoms, 9 bands): 14 s (380 irreducible k-points) and 17 s (153 irreducible k-points) on 4 vCPUs (AMD EPYC).", "Together these used 13 vCPU-minutes."]}}